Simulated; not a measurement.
{"formula": "Rb2Pt(CN)4", "space_group": "Imma", "property": "point defect", "of": {"defect": "P on N's site", "site": ["N", "8g", 0.25, 0.5315, 0.25]}, "method": {"name": "HSE06 supercell at one k-point, with the atoms held where r²SCAN left them after a search in PBEsol, and corrected for its size", "program": "VASP 6.6.1, with our DFT code for the band gap and the permittivities, and pydefect 0.10.1 for the correction", "known_error": "This sort of defect wasn't checked systematically, but donors' levels deeper than 0.1 eV were 0.3 eV from measured ones on average, and anion vacancies' 0.5 eV; it binds localised holes less deeply than our study in r²SCAN, by up to 2 eV in the widest gaps."}, "notes": ["An electron that might trap itself beside it wasn't sought.", "The remaining notes are on the crystal's structure and ground state.", "The gap in r²SCAN is typically 20 to 30% too narrow, by our tests.", "With spin–orbit coupling a gap in r²SCAN is usually too narrow, so it needn't be nearer the real one than the gap without."], "caution": "Some of these results are doubtful; see the notes after them.", "values": {"stable_charges": null, "transition_levels": null}, "structure": {"cell": {"a": 7.435, "b": 11.167, "c": 11.184}, "sites": [["Rb", "4a", 0, 0, 0], ["Rb", "4e", 0, 0.25, 0.7221], ["Pt", "4c", 0.25, 0.25, 0.25], ["C", "8g", 0.25, 0.0727, 0.25], ["C", "8i", 0.2373, 0.25, 0.0733], ["N", "8g", 0.25, 0.5315, 0.25], ["N", "8i", 0.2206, 0.25, 0.9699]], "relaxed_in": "r²SCAN", "starting_structure": "a measured one from the Crystallography Open Database"}, "ground_state": {"method": "r²SCAN", "program": "our DFT code", "energy_above_hull_meV_per_atom": 0, "magnetic_order": "none"}, "notes_on_the_results": {"notes": ["Charges from +2 to −2 were calculated, in a supercell of 66 atoms whose images lie 11.2 Å apart. There, at one mean-value k-point, away from Γ, VASP relaxed 17 defect structures with PBEsol, and then, with r²SCAN, the best at each charge that the defect held. A relaxation stops, often at its first step in the second functional, once it is predicted to gain under 4 meV more in the first or 8 meV in the second, and that gain is counted. One that runs out of steps may have up to 50 meV left. The size correction (after Kumagai and Oba) uses a static permittivity of 4.6 to 5.6 by axis. Of two sites it is on the one that is lowest at a charge of 0, by 0.05 eV in PBEsol. Its other charges were started only there, and on another site its levels may differ.", "VASP then ran HSE06 on four of the defect's structures and on the perfect cell, with the atoms held. Those are the states that were stable in r²SCAN or might become so, and the hybrid hasn't tested any other charge. The valence-band top is the perfect cell's highest level, moved by r²SCAN's step from its k-point to the true top, and the gap of 3.5 eV is HSE06's by our DFT code. These values leave out spin–orbit coupling, which narrows the ground state's gap by 0.19 eV.", "Its levels in HSE06 aren't settled, since the study in r²SCAN, with self-interaction taken out, traps a hole on it, and the hybrid binds it less than that study does, and by under 0.6 eV if at all, on a structure from that study.", "Counting from the valence-band top, the study from r²SCAN's energies, in the same gap, has (+1/0) at 0.66 eV. That study's energy at a charge of +1 isn't plain r²SCAN's, whose self-interaction tends to spread a carrier. The trapped hole's energy is taken from its orbital, as calculated in the same structure without that carrier.", "These further numbers aren't settled. By HSE06's own states, at +2, +1 and 0, (+1/0) lies 0.22 eV above the valence-band top."]}, "run_times": {"this_property": ["Our DFT code, HSE06 single point with band energies (22 atoms, 3×3×3 k-mesh, bands at 1 k-point): 1.8 min on 16 vCPUs (AMD EPYC).", "Our DFT code, r²SCAN single point with band energies (22 atoms, 45 k-points, bands at 4 k-points): 14 s on 4 vCPUs (AMD EPYC).", "Our DFT code, r²SCAN DFPT Γ-point phonons, permittivity and Born charges with their ground state (22 atoms, 32 k-points, further k-points of its own for the field's response): 7 s on one H100 GPU.", "pydefect, finite-size charge corrections, 25 runs: 2 to 4 s each on 4 vCPUs (AMD EPYC), summing to 60 s.", "Its runs, timed or not, include those on the perfect crystal, and the semilocal search for the defect's structures."]}}